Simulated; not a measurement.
{"material": "amorphous SiO₂/largely crystalline HfO₂ with an oxide layer of 75% La and 25% Ac", "family": "dipole layers between amorphous silica and largely crystalline hafnia", "design": {"dopant": "Ac", "codopant": "La", "share": 75}, "added_cations_1e14_per_cm2": {"Ac": 1.81, "La": 5.44}, "method": "Learned potentials made this structure. NEP89 quenched the two films, and PET-MAD relaxed them, and then, with every mass set to 25 u, melted the middle of the stack at 5000 K, held it at 3200 K for 4.5 ps, cooled it to 1400 K in 9 ps and then to 100 K, and relaxed it. r²SCAN at 500 eV (PAW, Γ point, dipole correction) then relaxed it for up to 12 steps, towards 0.12 eV/Å. Atoms tagged 0 stayed where the potentials put them, and those tagged 2 moved as one body. The undoped stacks' and crystalline oxides' values were calculated beforehand in the DFT code, with the same PAW files. A threshold shift is the vacuum step of a blank, which is the same stack with a layer of HfO₂, less this stack's.", "check_against_measurements": "This method missed its check: for six elements, differences between mean shifts were 0.32 V off, where 0.25 was allowed and predicting no change gives 0.44. That supports a large change's direction, and not its size. The other quantities are unchecked. No measured shift was compared for Ac.", "limits": "There is no silicon channel, gate metal or fixed charge, and the layer was put at the interface by hand. The potentials have no explicit long-range electrostatics. PET-MAD's energies favour large dipoles more than r²SCAN's do, so it probably exaggerates differences between layers. The slab's free faces can set its gap. The melt's height is fixed by an assumed volume for each oxide, which the added thickness mostly repeats.", "note": "This is one small glass. Its step scatters from glass to glass by 0.6 to 1.2 V, depending on the layer, so only the mean of many is a prediction. A state's shares are as the DFT code divides it among the atoms, and another division would give other shares.", "zero_of_the_shifts": "The blank only adds HfO₂ to HfO₂, which should shift nothing, yet its vacuum step lies 0.26 ± 0.05 V from that of the stack with no layer, for an unknown cause. So the zero of these shifts is unsure by about that much, and those from the blank were mostly more negative than the measured ones.", "threshold_shift_of_all_cells_V": {"mean": -0.598, "standard_error": 0.068, "cells": 128, "mean_from_the_stack_with_no_layer": -0.333}, "r2SCAN": {"vacuum_step_hafnia_less_silica_eV": -1.94, "slab_gap_eV": 3.758, "highest_filled_state_shares": {"O": 0.86, "Si": 0.0, "Hf": 0.02, "La": 0.11, "Ac": 0.0}, "lowest_empty_state_shares": {"O": 0.4, "Si": 0.0, "Hf": 0.6, "La": 0.0, "Ac": 0.0}, "threshold_shift_V": 0.711, "largest_force_left_eV_per_angstrom": 0.094, "dopants": {"Ac": {"effective_coordination_number": 5.78, "oxygen_bond_angstrom": 2.555, "share_of_its_oxygens_on_Si": 0.0, "share_of_its_oxygens_on_Hf": 0.92}, "La": {"effective_coordination_number": 4.82, "oxygen_bond_angstrom": 2.393, "share_of_its_oxygens_on_Si": 0.44, "share_of_its_oxygens_on_Hf": 0.6}}, "Si_O_Si_bridges": 42, "oxygens_on_one_Si": 12, "O_O_bonds": 0}, "structure_from_the_learned_potentials": {"cell_angstrom": [10.5, 10.5, 29.0], "elements": "O Si O O Si Si O O O O O Si O Si O Si O O Si O O O O Si Si O Si O Si O Si O O O Si Si O O Si O O O Si O Si O Si Si Si O O O Si Si O O O Si O O O O O O O Si O O O O O O O O O Hf Hf O O O O O O O O Hf O O O O O O O Hf O O O O O O Hf Hf O O O O Hf O Hf Hf O O O Hf Hf O O O O Hf O O O Hf O Hf O O O Hf Hf Hf O Hf O Hf O Hf Hf Hf Hf O O Hf O O O O O O La La La O O O O O La Ac La Ac La O", "tags": "10000011001001100010110110111100101010111001000100110000111000100000101021221112222212211222121221111221111112211112122111212222222222111122111111111111111111111111", "positions_angstrom": [[8.281, 9.509, 9.456], [5.124, 1.172, 6.043], [5.323, 3.706, 8.381], [8.865, 1.651, 5.746], [7.66, 2.62, 6.265], [10.136, 1.412, 6.716], [0.32, 4.622, 16.021], [3.938, 0.588, 10.027], [8.237, 4.099, 6.012], [4.528, 6.225, 8.387], [3.23, 4.328, 9.788], [8.641, 9.618, 7.873], [7.549, 8.554, 5.021], [2.147, 9.476, 11.743], [10.474, 1.638, 10.183], [0.167, 6.698, 8.407], [8.772, 8.165, 7.171], [3.753, 8.69, 8.848], [3.01, 10.059, 9.182], [9.89, 0.076, 7.594], [9.362, 2.533, 15.384], [5.072, 1.461, 12.529], [0.75, 8.021, 7.611], [1.986, 4.227, 10.809], [1.511, 6.58, 13.035], [2.434, 0.303, 7.907], [7.168, 8.837, 10.447], [8.268, 0.66, 13.91], [0.628, 1.71, 11.644], [1.915, 2.78, 11.688], [5.025, 7.752, 8.432], [9.002, 6.321, 5.203], [6.156, 1.887, 10.126], [10.246, 2.674, 7.745], [9.642, 3.637, 16.532], [6.013, 2.256, 8.578], [2.08, 6.47, 14.568], [3.163, 4.462, 6.984], [9.996, 3.012, 9.374], [10.016, 2.212, 12.75], [6.184, 9.913, 11.196], [3.552, 1.296, 5.663], [1.809, 5.321, 6.682], [5.531, 5.207, 16.187], [9.44, 5.14, 6.231], [1.423, 5.681, 8.234], [2.34, 0.419, 6.297], [9.633, 1.453, 14.218], [8.935, 7.883, 5.562], [7.305, 10.165, 7.148], [1.85, 9.504, 10.167], [8.177, 4.378, 16.699], [4.047, 4.688, 8.376], [1.264, 8.144, 6.062], [5.156, 1.198, 7.681], [0.493, 4.634, 5.961], [6.211, 7.874, 9.534], [4.864, 0.361, 11.361], [8.666, 3.589, 10.077], [9.471, 5.82, 7.708], [0.996, 1.225, 5.891], [10.416, 8.448, 5.158], [0.568, 4.134, 10.013], [2.024, 6.709, 5.815], [6.22, 2.295, 5.553], [6.49, 9.203, 6.1], [7.465, 2.416, 7.869], [5.609, 8.139, 6.956], [10.279, 7.096, 9.873], [2.268, 9.375, 5.774], [1.242, 0.302, 12.192], [5.518, 10.246, 5.366], [4.362, 4.866, 23.929], [6.802, 3.281, 14.254], [6.846, 10.115, 22.161], [8.321, 3.115, 23.548], [10.446, 6.648, 15.545], [2.268, 8.507, 17.142], [4.104, 2.711, 15.219], [1.596, 3.112, 22.162], [4.364, 8.364, 23.925], [6.843, 3.116, 22.165], [9.568, 3.124, 21.961], [4.364, 1.365, 23.926], [3.076, 8.291, 19.911], [5.731, 4.866, 22.455], [4.321, 10.117, 21.968], [6.252, 6.504, 18.561], [1.821, 8.069, 12.428], [1.596, 6.612, 22.164], [1.922, 1.36, 23.976], [9.616, 1.367, 23.914], [8.409, 1.296, 19.946], [0.482, 4.862, 22.447], [0.377, 1.53, 20.284], [7.176, 8.366, 23.976], [1.921, 4.86, 23.977], [8.506, 6.528, 15.149], [5.606, 8.429, 20.394], [7.898, 4.394, 19.424], [4.153, 9.957, 19.868], [0.486, 8.361, 22.445], [4.317, 6.617, 21.97], [5.143, 4.782, 20.283], [0.267, 8.357, 20.175], [5.128, 3.221, 18.055], [1.21, 9.992, 16.151], [0.472, 10.415, 18.131], [6.956, 5.295, 14.586], [0.486, 1.361, 22.444], [7.176, 1.364, 23.975], [0.013, 4.82, 20.313], [6.0, 7.017, 14.172], [9.832, 10.22, 19.805], [4.217, 2.928, 19.813], [1.922, 8.363, 23.976], [3.198, 6.194, 18.422], [6.845, 6.615, 22.166], [1.598, 10.113, 22.159], [1.474, 1.796, 18.468], [5.18, 9.986, 18.184], [7.34, 1.438, 17.387], [9.614, 4.868, 23.921], [9.384, 3.197, 19.911], [9.616, 8.364, 23.916], [8.322, 6.613, 23.549], [4.316, 3.12, 21.97], [9.569, 6.616, 21.96], [7.174, 4.865, 23.979], [3.067, 3.111, 23.554], [8.322, 10.114, 23.546], [5.733, 1.364, 22.454], [9.572, 10.116, 21.96], [3.068, 10.111, 23.552], [3.024, 1.113, 19.618], [6.532, 4.633, 17.906], [5.542, 1.282, 20.259], [1.652, 7.493, 18.656], [3.068, 6.611, 23.554], [5.734, 8.366, 22.454], [6.927, 0.365, 18.875], [8.241, 9.297, 19.051], [2.574, 3.478, 18.772], [4.631, 6.714, 19.795], [1.964, 5.429, 11.92], [2.002, 1.473, 16.625], [7.432, 5.044, 12.585], [10.41, 6.43, 13.282], [7.908, 8.029, 11.624], [3.677, 9.881, 12.175], [6.256, 1.475, 15.451], [7.243, 2.723, 12.02], [2.958, 1.363, 13.949], [10.16, 2.942, 17.96], [0.456, 0.671, 14.628], [10.361, 8.642, 15.448], [2.891, 9.863, 15.0], [6.105, 9.643, 15.095], [3.286, 4.217, 16.578], [4.43, 8.141, 15.63], [7.814, 8.639, 13.994], [8.793, 6.746, 19.572], [9.077, 5.869, 11.271], [10.492, 6.815, 17.689]]}, "structure_after_r2SCAN": {"cell_angstrom": [10.5, 10.5, 29.0], "elements": "O Si O O Si Si O O O O O Si O Si O Si O O Si O O O O Si Si O Si O Si O Si O O O Si Si O O Si O O O Si O Si O Si Si Si O O O Si Si O O O Si O O O O O O O Si O O O O O O O O O Hf Hf O O O O O O O O Hf O O O O O O O Hf O O O O O O Hf Hf O O O O Hf O Hf Hf O O O Hf Hf O O O O Hf O O O Hf O Hf O O O Hf Hf Hf O Hf O Hf O Hf Hf Hf Hf O O Hf O O O O O O La La La O O O O O La Ac La Ac La O", "tags": "10000011001001100010110110111100101010111001000100110000111000100000101021221112222212211222121221111221111112211112122111212222222222111122111111111111111111111111", "positions_angstrom": [[8.265, 9.517, 9.459], [5.124, 1.172, 6.043], [5.323, 3.706, 8.381], [8.865, 1.651, 5.746], [7.66, 2.62, 6.265], [10.136, 1.412, 6.716], [0.196, 4.286, 15.844], [3.85, 0.517, 10.103], [8.237, 4.099, 6.012], [4.528, 6.225, 8.387], [3.237, 4.247, 9.758], [8.641, 9.618, 7.873], [7.549, 8.554, 5.021], [2.027, 9.254, 11.653], [10.468, 1.536, 10.094], [0.167, 6.698, 8.407], [8.772, 8.165, 7.171], [3.753, 8.69, 8.848], [2.955, 10.021, 9.183], [9.89, 0.076, 7.594], [9.173, 2.253, 15.205], [4.932, 1.192, 12.598], [0.75, 8.021, 7.611], [2.005, 4.088, 10.779], [1.446, 6.364, 12.956], [2.434, 0.303, 7.907], [7.155, 8.796, 10.424], [8.093, 0.517, 13.609], [0.621, 1.56, 11.55], [1.907, 2.618, 11.612], [5.025, 7.752, 8.432], [9.002, 6.321, 5.203], [6.131, 1.864, 10.102], [10.246, 2.674, 7.745], [9.482, 3.34, 16.349], [6.013, 2.256, 8.578], [1.96, 6.243, 14.512], [3.163, 4.462, 6.984], [10.003, 2.951, 9.365], [10.01, 2.039, 12.661], [6.121, 9.824, 11.165], [3.552, 1.296, 5.663], [1.809, 5.321, 6.682], [5.358, 4.979, 16.016], [9.44, 5.14, 6.231], [1.423, 5.681, 8.234], [2.34, 0.419, 6.297], [9.486, 1.204, 14.027], [8.935, 7.883, 5.562], [7.305, 10.165, 7.148], [1.763, 9.373, 10.075], [8.049, 4.112, 16.566], [4.047, 4.688, 8.376], [1.264, 8.144, 6.062], [5.156, 1.198, 7.681], [0.493, 4.634, 5.961], [6.233, 7.823, 9.5], [4.721, 0.11, 11.431], [8.668, 3.506, 10.057], [9.471, 5.82, 7.708], [0.996, 1.225, 5.891], [10.416, 8.448, 5.158], [0.581, 4.054, 9.997], [2.024, 6.709, 5.815], [6.22, 2.295, 5.553], [6.49, 9.203, 6.1], [7.465, 2.416, 7.869], [5.609, 8.139, 6.956], [10.274, 7.062, 9.879], [2.268, 9.375, 5.774], [1.189, 0.132, 12.095], [5.518, 10.246, 5.366], [4.17, 4.466, 23.689], [6.623, 3.13, 14.118], [6.654, 9.714, 21.921], [8.129, 2.715, 23.308], [10.319, 6.318, 15.362], [2.103, 8.281, 17.089], [3.897, 2.551, 15.064], [1.404, 2.712, 21.922], [4.172, 7.964, 23.685], [6.651, 2.716, 21.925], [9.376, 2.723, 21.721], [4.172, 0.965, 23.686], [2.906, 7.888, 19.788], [5.539, 4.466, 22.216], [4.129, 9.717, 21.728], [6.117, 6.154, 18.38], [1.628, 7.873, 12.345], [1.404, 6.212, 21.924], [1.73, 0.96, 23.736], [9.424, 0.967, 23.674], [8.209, 0.886, 19.738], [0.29, 4.462, 22.207], [0.197, 1.151, 20.058], [6.984, 7.966, 23.736], [1.729, 4.459, 23.737], [8.394, 6.238, 14.954], [5.444, 8.061, 20.165], [7.672, 3.996, 19.236], [3.952, 9.573, 19.632], [0.294, 7.961, 22.205], [4.125, 6.217, 21.73], [4.947, 4.395, 20.04], [0.097, 8.0, 19.953], [4.958, 2.851, 17.807], [1.02, 9.656, 15.978], [0.247, 10.127, 17.895], [6.792, 5.136, 14.396], [0.294, 0.961, 22.204], [6.984, 0.964, 23.735], [-0.183, 4.407, 20.09], [5.896, 6.88, 14.058], [9.646, 9.856, 19.56], [4.043, 2.542, 19.544], [1.73, 7.963, 23.736], [3.095, 5.899, 18.139], [6.653, 6.214, 21.926], [1.406, 9.712, 21.919], [1.28, 1.481, 18.236], [4.988, 9.529, 17.95], [7.172, 1.074, 17.195], [9.422, 4.467, 23.681], [9.154, 2.805, 19.685], [9.424, 7.963, 23.676], [8.13, 6.213, 23.309], [4.124, 2.72, 21.73], [9.377, 6.216, 21.72], [6.982, 4.464, 23.739], [2.875, 2.711, 23.314], [8.13, 9.713, 23.306], [5.541, 0.964, 22.214], [9.38, 9.715, 21.72], [2.876, 9.711, 23.312], [2.847, 0.733, 19.318], [6.34, 4.285, 17.68], [5.349, 0.859, 20.01], [1.498, 7.144, 18.488], [2.876, 6.211, 23.314], [5.542, 7.965, 22.214], [6.749, -0.049, 18.627], [8.088, 8.91, 18.771], [2.393, 3.151, 18.569], [4.481, 6.344, 19.576], [2.067, 5.262, 11.905], [1.8, 1.182, 16.389], [7.328, 4.884, 12.441], [10.356, 6.094, 13.136], [7.884, 7.962, 11.585], [3.576, 9.554, 12.103], [6.055, 1.3, 15.253], [7.203, 2.533, 11.953], [2.759, 1.091, 13.93], [9.973, 2.612, 17.758], [0.205, 0.297, 14.474], [10.184, 8.303, 15.312], [2.719, 9.549, 14.891], [6.019, 9.472, 15.035], [3.034, 4.044, 16.365], [4.377, 7.922, 15.695], [7.704, 8.475, 13.946], [8.614, 6.364, 19.326], [8.949, 5.761, 11.122], [10.387, 6.446, 17.497]]}, "run_times": ["melt and quench of 2 cells with the learned potential PET-MAD, 64 runs (164 atoms): 1,995 to 6,386 s each on 4 vCPUs (AMD EPYC, Intel Xeon).", "r²SCAN relaxation, 128 runs (164 atoms): 280 to 3,078 s each on 16 vCPUs (AMD EPYC, Intel Xeon).", "HSE06 single point, 4 runs (164 atoms): 790 to 1,304 s each on 16 vCPUs (AMD EPYC, Intel Xeon)."]}